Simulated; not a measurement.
{"material": "amorphous Zn₆₀Sn₃₂Al₈ oxide", "nominal_atomic_percent": {"Al": 3.39, "O": 57.63, "Sn": 13.56, "Zn": 25.42}, "how_its_cells_were_made": "The learned potential PET-MAD-S 1.6 cooled 6 melts of about 98 atoms (starting temperature 3100 to 3600 K) at 69 to 80 K/ps, with its pressure corrected to DFT's, to 45% of their starting temperature, and then to 300 K in a few ps. VASP, in r²SCAN+rVV10 without spin, then relaxed each glass's atoms and volume at 0 K. Springs kept the hot anions from pairing. So fast a quench leaves more disorder than a real glass has, and the composition may really crystallise or unmix.", "cells": 6, "density": {"method": "The volume that VASP's r²SCAN+rVV10 gave after the learned potential's quench.", "known_error": "It was 4% from the measured density (root mean square) in 45 oxide glasses and dense films.", "g_per_cm3": 5.79}, "thermal_conductivity": {"method": "Calculated by the harmonic theory of Allen and Feldman, in r²SCAN+rVV10 without spin, by our plane-wave PAW DFT code. That relaxed each cell's atoms again at its volume, to 0.003 eV/Å, and found its force constants by perturbation theory, at 500 eV and Γ. They were interpolated to 4×4×4 wavevectors, with the long-ranged forces of the Born charges. A mode's diffusivity sums its couplings to the others by the heat flux, and we gave that sum's delta function a Gaussian's standard deviation of 1 to 1.1 meV, which is four spacings of the lower half of the modes. The modes have Bose–Einstein statistics, and the structure is frozen at every temperature. Anharmonicity, the long free paths of sound waves, any electrons' heat and a film's interfaces are left out.", "known_error": "It usually reads low, and it failed its check on films. For about 55 bulk oxide glasses at room temperature, it gave a median 0.8 of the measured value, and 0.65 to 1.1 for eight in ten. About a quarter of those were measured as diffusivities, which we multiplied by our own heat capacities. For 19 oxide and nitride films the median was 0.8 too, but that range was 0.5 to 1.6, and it predicted the changes between one laboratory's films no better than assuming none. In–Zn and In–Ga–Zn oxides read 0.45 to 0.75, and no oxide of Hf or Zr could be checked. Other temperatures are nearly unchecked, and the cold values can be much lower still, as Si₃N₄'s was at 100 K.", "numerical_tests": "In tests on three to fourteen oxide cells each, other k-points, a higher cutoff or HSE06 moved the value at 300 K by under 2%. Twice the atoms moved Al₂O₃'s by 2%, and SiO₂'s by −1 ± 8%. VASP's force constants, with our own sum, agreed within 3% in two cells.", "cautions": ["Some of these results are doubtful; see the notes after them."], "at_300_k_w_per_m_k": 0.791, "its_standard_error_over_the_cells": 0.02, "by_cell_at_300_k_w_per_m_k": {"1": 0.714, "2": 0.783, "3": 0.794, "4": 0.803, "5": 0.852, "6": 0.801}, "thermal_diffusivity_at_300_k_mm2_per_s": 0.304, "by_temperature_w_per_m_k": {"100 K": 0.451, "150 K": 0.589, "200 K": 0.683, "250 K": 0.747, "300 K": 0.791, "400 K": 0.845, "500 K": 0.874, "600 K": 0.892}, "notes_on_the_results": {"cautions": ["In cell 4, the Bragg reflections are near or over our limit for a glass, so there may be some crystalline order."]}}, "minimum_thermal_conductivity": {"method": "Cahill and Pohl's formula, for comparison, with the speeds of sound from Voigt's averages of VASP's r²SCAN+rVV10 elastic constants. For those a learned potential proposed how the ions follow a strain.", "known_error": "For about 75 oxides and nitrides, the value at 300 K was a median 1.0 times the measured one, and 0.7 to 1.6 for eight in ten. Such cells' Young's moduli average about a fifth under the measured ones, so the speeds are probably a tenth low.", "longitudinal_and_transverse_speeds_km_per_s": [5.39, 2.73], "at_300_k_w_per_m_k": 1.0, "at_high_temperature_w_per_m_k": 1.1}, "thermodynamics": {"method": "Our harmonic sums over the same r²SCAN+rVV10 modes of our DFT code, at constant volume.", "known_error": "They weren't checked against measurements. They leave out anharmonicity, expansion, the glass transition and the configurational entropy.", "heat_capacity_j_per_g_k": {"100 K": 0.2, "150 K": 0.291, "200 K": 0.36, "250 K": 0.412, "300 K": 0.45, "400 K": 0.497, "500 K": 0.524, "600 K": 0.54}, "vibrational_entropy_at_300_k_j_per_k_and_mole_of_atoms": 21.3, "zero_point_energy_mev_per_atom": 64.6}, "vibrations": {"method": "Our sums over the same harmonic r²SCAN+rVV10 modes and Allen–Feldman diffusivities of our DFT code, with the cells pooled. A participation ratio is 1 where all atoms share a mode's energy equally.", "known_error": "They weren't checked against measurements. In four cells of various glasses, VASP's wavenumbers agreed within about 5 cm⁻¹ (root mean square). So small a cell describes the lowest band poorly, and overstates a localised mode's participation ratio.", "columns": ["per cent of the modes", "their mean diffusivity in mm²/s", "per cent of the conductivity at 300 K", "their mean participation ratio at Γ", "per cent of the infrared intensity at Γ, by the Born charges of every cell"], "by_wavenumber_per_cm": {"0 to 50": [1.5, 0.911, 6.0, 0.16, 0.2], "50 to 100": [9.2, 0.452, 17.5, 0.28, 1.1], "100 to 150": [12.2, 0.394, 19.9, 0.32, 2.0], "150 to 200": [9.6, 0.377, 14.5, 0.37, 3.2], "200 to 250": [8.4, 0.309, 10.1, 0.39, 4.7], "250 to 300": [7.3, 0.229, 6.2, 0.38, 6.3], "300 to 350": [6.2, 0.193, 4.2, 0.32, 9.2], "350 to 400": [5.9, 0.184, 3.5, 0.26, 11.7], "400 to 450": [6.6, 0.213, 4.3, 0.26, 14.1], "450 to 500": [6.0, 0.232, 3.9, 0.25, 12.2], "500 to 550": [6.1, 0.224, 3.5, 0.24, 10.1], "550 to 600": [5.6, 0.206, 2.7, 0.21, 6.4], "600 to 650": [4.9, 0.18, 1.9, 0.17, 5.9], "650 to 700": [4.0, 0.125, 0.9, 0.12, 4.0], "700 to 750": [3.6, 0.092, 0.6, 0.1, 3.9], "750 to 800": [1.8, 0.07, 0.2, 0.06, 2.9], "800 to 850": [0.8, 0.059, 0.1, 0.04, 1.6], "850 to 900": [0.2, 0.016, 0.0, 0.02, 0.5]}}, "dielectric_response": {"method": "Perturbation theory in r²SCAN+rVV10 by our DFT code, on a shifted 2×2×2 mesh, with the ions' part from the harmonic modes at Γ. One soft mode can dominate that part in a cell, so these are medians over every cell.", "known_error": "These weren't themselves checked against measurements. In 356 oxide cells both constants were a median 2% above those of a method in VASP, whose static constant erred by about 25% against measured oxides. That one was 1.6 to 1.8 times too high for five of nine films with much La or Zr, and only 0.4 to 0.6 of the four highest measured constants, those of Nb₂O₅, SrTa₂O₆, LaLuO₃ and a bismuth borate.", "electronic_dielectric_constant": 4.07, "static_dielectric_constant": 13.0, "mean_born_charges_e": {"Al": 2.79, "O": -2.03, "Sn": 3.95, "Zn": 2.14}}, "run_times": ["r²SCAN+rVV10 relaxation, perturbation theory with a field and Allen–Feldman sums in our DFT code, 6 runs (97 to 99 atoms): 573 to 713 s each on 16 vCPUs (AMD EPYC)."]}